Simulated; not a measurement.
{"formula": "Li4CrU3S8", "space_group": "C2/m", "property": "electric field gradients and quadrupole couplings", "method": {"name": "r²SCAN", "program": "dft", "known_error": "In our tests on 74 crystals, none a known magnet or with a U, 83 quadrupole couplings lay typically 10% from the measured ones, but small ones can be far off, and in four salts with nearly degenerate d orbitals Fe's Mössbauer splittings were mostly 1.6 to 3 times too large."}, "notes": ["The gradients are for atoms at rest. Vzz is the tensor's principal value of largest size. A coupling is the size of eQVzz/h, for the isotope's tabulated quadrupole moment Q (Stone, IAEA, INDC(NDS)-0833, 2021). A site's number counts its element's sites in the structure's order.", "Spin–orbit coupling is left out, which can move the gradients at and beside U. In our tests it moved some heavy elements' by next to nothing, and Bi's in Bi₂Se₃ by over half.", "The gradients are those of the magnetic state, whose order, uneven filling of the orbitals or slight distortion can give a site a gradient or an asymmetry that the structure's symmetry forbids. Where it makes a site's atoms differ, the largest is given. An NQR line leaves out the hyperfine field of that order, which would split it.", "The remaining notes are on the crystal's structure and ground state.", "A partly filled 5f shell has several states in r²SCAN, and a calculation can end in one that is up to 0.1 eV per atom above the lowest, with another gap and another ranking of the magnetic orders. An order of the 5f electrons can distort a crystal far more here than it really does: in our tests it strained a cubic one by 3.5%.", "The ground state's moments on uranium are the spins alone, without the orbital moments that spin–orbit coupling brings. The real moments on uranium, and their order, may be quite different, or they may vanish.", "r²SCAN puts the filled 5f levels of uranium too high and the empty ones too low, which can close a gap, and then makes its magnetic order unreliable.", "Without a U, r²SCAN can turn an insulating sulfide or selenide with moments into a metal, as r²SCAN did GaV₄S₈ in our tests, though most such metals had no gap in HSE06 either.", "r²SCAN can give a metal moments that are too large, or that the real one lacks, and can choose the wrong order."], "caution": "Some of these results are doubtful; see the notes after them.", "values": {"sites": {"Li1": {"Vzz_1e21_V_per_m2": 0.05, "asymmetry": 0.36, "Vzz_axis": "towards a neighbouring S", "isotope": "7Li", "quadrupole_coupling_size_MHz": 0.051, "highest_NQR_line_MHz": 0.026}, "Li2": {"Vzz_1e21_V_per_m2": -0.13, "asymmetry": 0.11, "Vzz_axis": "towards a neighbouring S", "isotope": "7Li", "quadrupole_coupling_size_MHz": 0.125, "highest_NQR_line_MHz": 0.063}, "Li3": {"Vzz_1e21_V_per_m2": 0.03}, "Cr": {"Vzz_1e21_V_per_m2": -3.09, "asymmetry": 0.01, "isotope": "53Cr", "quadrupole_coupling_size_MHz": 11.2, "highest_NQR_line_MHz": 5.6}, "U1": {"Vzz_1e21_V_per_m2": null}, "U2": {"Vzz_1e21_V_per_m2": null}, "S1": {"Vzz_1e21_V_per_m2": 0.29, "asymmetry": 0.35, "isotope": "33S", "quadrupole_coupling_size_MHz": 0.488, "highest_NQR_line_MHz": 0.249}, "S2": {"Vzz_1e21_V_per_m2": 2.43, "asymmetry": 0.1, "isotope": "33S", "quadrupole_coupling_size_MHz": 4.07, "highest_NQR_line_MHz": 2.04}, "S3": {"Vzz_1e21_V_per_m2": 3.96, "asymmetry": 0.29, "isotope": "33S", "quadrupole_coupling_size_MHz": 6.65, "highest_NQR_line_MHz": 3.37}}}, "structure": {"cell": {"a": 13.277, "b": 7.714, "c": 7.605, "beta": 123.52}, "sites": [["Li", "2a", 0, 0, 0], ["Li", "2b", 0, 0.5, 0], ["Li", "4f", 0.25, 0.25, 0.5], ["Cr", "2c", 0, 0, 0.5], ["U", "2d", 0, 0.5, 0.5], ["U", "4e", 0.25, 0.25, 0], ["S", "4i", 0.2498, 0, 0.2581], ["S", "4i", 0.266, 0, 0.7626], ["S", "8j", 0, 0.2298, 0.2625]], "relaxed_in": "r²SCAN", "starting_structure": "a calculated one from the Alexandria database"}, "ground_state": {"method": "r²SCAN", "program": "dft", "energy_above_hull_meV_per_atom": 50, "magnetic_order": "ferromagnetic", "kind_of_order_is_decided_in_this_method": false}, "notes_on_the_results": {"notes": ["In 10²¹ V/m², Vzz comes out as +13.3 (asymmetry 0.25) at U1 and +10.1 (asymmetry 0.59) at U2. That isn't given as a value, since the f shell may be partly filled, and this calculation can't be relied on for which of its orbitals are filled.", "At Cr, S1, S2 and S3, a coarser mesh of k-points may change the gradient by up to a quarter, or by 0.04 × 10²¹ V/m² where it is small.", "At Li3 the asymmetry comes out as 0.93, with Vzz at 65° to its shortest bond (to S), and 7Li's coupling and highest NQR line as 0.026 and 0.015 MHz. Only Vzz is given as a value, and it shows only that the gradient is near zero, since in a metal so small a one may be mostly the k-mesh's noise.", "Where the asymmetry is near 1, Vzz's sign and axis say little.", "The remaining notes are on the crystal's structure and ground state.", "The crystal's relaxation began in space group R-3m with 16 atoms in the primitive cell, and didn't keep that symmetry.", "The magnetic order is undecided, since the lowest states are too close to rank with confidence."]}, "run_times": {"this_property": ["r²SCAN single point with electric field gradients (16 atoms, 576 k-points, spin-polarised): 14 min on 32 vCPUs (Intel Xeon).", "r²SCAN single point with electric field gradients (16 atoms, 300 k-points, spin-polarised): 12 min on 16 vCPUs (Intel Xeon).", "Together these used 10 vCPU-hours."]}}